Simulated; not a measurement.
{"formula": "CaGa2S4", "space_group": "Fddd", "property": "band gap", "method": {"name": "HSE06, without phonons or spin–orbit coupling, but for the values that name the coupling", "program": "dft", "known_error": "In our tests on 150 semiconductors to which it gave 1 to 4 eV, HSE06 missed the measured gap by 0.3 eV on average, and was up to about 1 eV too narrow in ionic ones."}, "notes": ["HSE06's band edges were sought on its k-mesh, at points where the ground state's bands lie at or near their edges, and where its own levels pointed to a narrower gap. So a place that symmetry doesn't fix is usually taken from those bands, and is only rough.", "Coordinates of k are in the reciprocal axes of the conventional cell."], "values": {"band_gap_eV": 3.95, "gap_type": "indirect, but nearly direct", "valence_top_at": "near k = (0, 0.89, 0)", "conduction_bottom_at": "near k = (0, 0.44, 0)", "least_direct_gap_eV": 3.97, "least_direct_gap_at": "near k = (0, 0.56, 0)", "band_gap_with_spin_orbit_eV": 3.94}, "measured": ["Measured: band gap 4.2 eV (orthorhombic)."], "structure": {"origin_choice": 2, "cell": {"a": 12.15, "b": 20.129, "c": 20.23}, "sites": [["Ca", "8a", 0.125, 0.125, 0.125], ["Ca", "8b", 0.125, 0.125, 0.625], ["Ca", "16g", 0.125, 0.125, 0.3728], ["Ga", "32h", 0.0861, 0.3043, 0.2498], ["Ga", "32h", 0.1243, 0.2617, 0.7507], ["S", "32h", 0.0008, 0.3439, 0.4986], ["S", "32h", 0.0015, 0.2502, 0.6653], ["S", "32h", 0.0014, 0.0002, 0.9147], ["S", "32h", 0.0158, 0.0814, 0.7512]], "relaxed_in": "r²SCAN", "starting_structure": "a calculated one from the Materials Project"}, "ground_state": {"method": "r²SCAN", "program": "dft", "energy_above_hull_meV_per_atom": 0, "band_gap_eV": 3.22, "magnetic_order": "none"}, "notes_on_the_results": {"notes": ["At their nearest, the two edges' k-points lie 0.14 Å⁻¹ apart.", "The gap with spin–orbit coupling is HSE06's, less the 0.01 eV that the coupling takes from the gap in r²SCAN on this structure."]}, "run_times": {"this_property": ["HSE06 single point with band energies (56 atoms, 4 k-points, bands at 6 k-points): 1.8 min on 32 vCPUs (AMD EPYC).", "r²SCAN+SOC single point with band energies (56 atoms, 2×2×2 k-mesh, with a search for the band edges over many further k-points): 2.2 min on 16 vCPUs (AMD EPYC).", "Together these used 93 vCPU-minutes.", "Of these, the runs added for a study of the band edges with spin–orbit coupling (methods run: r²SCAN+SOC) used 35 vCPU-minutes.", "A calculation may also rest on runs that weren't added for it."]}}